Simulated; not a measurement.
{"formula": "Rb6NbP4", "space_group": "P6_3mc", "property": "Bader charges", "method": {"name": "r²SCAN+rVV10, with Bader's analysis of the density", "program": "our DFT code", "known_error": "In our tests on over 100 crystals, our DFT code's and VASP's mean charges of an element differed by 0.01 e in the median, and by about 0.3 e at most, in perchlorates, where our DFT code's match a calculation with all the electrons."}, "notes": ["A Bader charge is not an oxidation state: in a salt it's usually smaller, and in an alloy it also counts how the atoms share the space.", "Our own script averages the atoms' charges, and gives any maximum of the density on a bond between two like atoms of a non-metal or metalloid to those atoms.", "Electrons between the atoms, as in an electride, count as an atom's unless the density has a maximum there.", "The remaining notes are on the crystal's structure and ground state.", "r²SCAN+rVV10 can give a metal moments that are too large, or that the real one lacks, and can choose the wrong order."], "structure": {"cell": {"a": 10.453, "c": 8.319}, "sites": [["Rb", "6c", 0.1447, 0.8553, 0], ["Rb", "6c", 0.4668, 0.5332, 0.3117], ["Nb", "2b", "1/3", "2/3", 0.7058], ["P", "2b", "1/3", "2/3", 0.9926], ["P", "6c", 0.2067, 0.7933, 0.6158]], "relaxed_in": "r²SCAN+rVV10", "starting_structure": "a calculated one from the Alexandria database"}, "values": {"mean_charges_e": {"Rb": 0.74, "Nb": 1.46, "P": -1.48}, "mean_basin_volumes_Å3": {"Rb": 30.7, "Nb": 16.4, "P": 44.3}}, "ground_state": {"method": "r²SCAN+rVV10", "program": "our DFT code", "energy_above_hull_meV_per_atom": 34, "magnetic_order": "ferromagnetic", "kind_of_order_is_decided_in_this_method": false}, "notes_on_the_results": {"notes": ["The basins leave out 4% of the cell, where the density is under 0.001 electrons per bohr³.", "The remaining notes are on the crystal's structure and ground state.", "The ground state's Fermi level lies about 0.2 eV below a gap of about 0.9 eV, with 2 holes between them for every 22 atoms."]}, "run_times": {"this_property": ["Our DFT code, r²SCAN+rVV10 single point with Bader charges (22 atoms, 150 k-points, spin-polarised): 2.4 min on 16 vCPUs (Intel Xeon)."]}}